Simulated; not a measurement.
{"formula": "CaV(PO4)2", "space_group": "C2/m", "property": "magnetic ground state among collinear orders", "method": {"name": "r²SCAN+U (U = 1 eV on V)", "program": "dft", "known_error": "On oxides and halides with a U in our tests, it told rightly whether a magnet has a net moment or is an antiferromagnet in 158 of 184, missed measured ordered moments by 0.3 μB on average, and gave an order to 10 of 11 that really have none. Its competing phases and elements may have used one too. Put on one zero, their energies agreed within 0.13 meV per atom in nine of ten, but about one magnetic run in fifty ended in another state."}, "notes": ["The moments are spins alone, and a site's is that within a sphere whose radius is about 0.4 of its atom's shortest bond.", "A U can give moments to a compound with one d electron that really has none, as it does the metal SrVO₃, and VO₂, whose ions really pair."], "caution": "Some of these results are doubtful; see the notes after them.", "structure": {"cell": {"a": 7.852, "b": 5.22, "c": 7, "beta": 92.86}, "sites": [["Ca", "2a", 0, 0, 0], ["V", "2c", 0, 0, 0.5], ["P", "4i", 0.3641, 0, 0.7261], ["O", "4i", 0.2298, 0, 0.5554], ["O", "4i", 0.2889, 0, 0.9186], ["O", "8j", 0.0266, 0.2554, 0.2953]], "relaxed_in": "r²SCAN+U (U = 1 eV on V)", "starting_structure": "a calculated one from the Open Quantum Materials Database"}, "values": {"magnetic_order": "antiferromagnetic", "kind_of_order_is_decided_in_this_method": true, "net_moment_μB_per_formula_unit": 0.0, "site_moments_μB": {"V": [0.81, -0.81]}, "list_of_orders": [{"order": "the ground state's order (spins opposed in half of the V–V pairs at 4.71 Å and all at 7.00 Å)", "energy_meV_per_magnetic_atom": -2.4}, {"order": "spins opposed in half of the V–V pairs at 4.71 Å and none at 7.00 Å", "energy_meV_per_magnetic_atom": -2.4}, {"order": "spins opposed in none of the V–V pairs at 4.71 Å and all at 7.00 Å", "energy_meV_per_magnetic_atom": 0.0}, {"order": "parallel spins", "energy_meV_per_magnetic_atom": 0}, {"order": "spins opposed in all of the V–V pairs at 4.71 Å and all at 7.00 Å", "energy_meV_per_magnetic_atom": 0.5}]}, "ground_state": {"method": "r²SCAN+U", "program": "dft", "energy_above_hull_meV_per_atom": 0}, "notes_on_the_results": {"notes": ["By their coarse meshes of k-points, the list's energies can be several meV off.", "Spins are opposed in half of the V–V pairs at 4.71 Å and in all at 5.22 Å. The spins form alternating (1 1 −1) layers, 3.7 Å apart.", "This is the lowest state found from seven collinear starts. The list's distances and energies, per V, are from rougher runs with fewer k-points, on the structure relaxed from parallel spins. With the full k-points, and relaxed only where that promised a gain, this state lies 2.4 meV per V below parallel spins. Relaxing this order promised next to no gain, so its structure is the one to which the parallel start relaxed. The list leaves out further states, from +0.5 up.", "The electrons with a U may settle in several states, and this is the lowest that a search found in this cell."]}}